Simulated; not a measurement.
{"formula": "La5Cu2Sn", "space_group": "I4/mcm", "property": "Bader charges", "method": {"name": "r²SCAN, with Bader's analysis of the density", "program": "our DFT code", "known_error": "In our tests on over 100 crystals, our DFT code's and VASP's mean charges of an element differed by 0.01 e in the median, and by about 0.3 e at most, in perchlorates, where our DFT code's match a calculation with all the electrons."}, "notes": ["Sites are numbered by element in the order of the structure's list, and are given only where an element's atoms differ by 0.05 e or more.", "A Bader charge is not an oxidation state: in a salt it's usually smaller, and in an alloy it also counts how the atoms share the space.", "Our own script averages the atoms' charges, and gives any maximum of the density on a bond between two like atoms of a non-metal or metalloid to those atoms.", "Electrons between the atoms, as in an electride, count as an atom's unless the density has a maximum there.", "The values leave out spin–orbit coupling."], "caution": "The crystal's structure or ground state is in some doubt; see the notes after the results.", "values": {"mean_charges_e": {"La": 0.97, "Cu": -1.44, "Sn": -1.97}, "charges_of_unlike_sites_e": {"La1": 1.03, "La2": 0.95}, "mean_basin_volumes_Å3": {"La": 28.2, "Cu": 26.9, "Sn": 41.9}}, "structure": {"cell": {"a": 8.35, "c": 13.579}, "sites": [["La", "4c", 0, 0, 0], ["La", "16l", 0.1577, 0.6577, 0.1424], ["Cu", "8h", 0.3748, 0.8748, 0], ["Sn", "4a", 0, 0, 0.25]], "relaxed_in": "r²SCAN", "starting_structure": "a calculated one from the Alexandria database"}, "ground_state": {"method": "r²SCAN", "program": "our DFT code", "energy_above_hull_meV_per_atom": 22, "magnetic_order": "ferromagnetic"}, "notes_on_the_results": {"notes": ["The remaining notes are on the crystal's structure and ground state.", "DFT often gives a metal weak moments that the real one lacks, so this one's may not be real."]}, "run_times": {"this_property": ["Our DFT code, r²SCAN single point with Bader charges (16 atoms, 200 k-points, spin-polarised): 52 s on 16 vCPUs (AMD EPYC)."]}}